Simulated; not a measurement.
{"fragment": "Al(CH3CH(CH2)CH3)2(acac)", "formula": "AlC13H25O2", "abbreviations": {"CH3CH(CH2)CH3": "isobutyl, C4H9", "acac": "acetylacetonate, C5H7O2"}, "face": "RuAl(100)", "about": "Part of a network of reactions for the thermal atomic layer deposition of RuAl on itself. The slab was cut from the crystal at rev-vdW-DF2's lattice (a = 2.993 Å), and is 8.8 Å thick, with its lowest 57% of atoms held and Al outermost. In rev-vdW-DF2 it had the lowest surface energy of 8 endings of 5 low-index faces that aren't polar, each in its smallest cell, at chemical potentials midway between those of the film's equilibria with its two neighbouring solids. In rev-vdW-DF2's tests of this slab with Cl, CO and an adatom, a finer k-mesh than the energies' moved an energy of adsorption by up to 0.02 eV (0.9%), a wider cell (where the site was the same) by 0.02 eV (0.9%), and more held layers by 0.02 eV (1.2%), where the percentages are of those energies' mean size.", "method": "Plane-wave PAW DFT. rev-vdW-DF2 made the structures and vibrations, from starts that learned potentials proposed, and r²SCAN+rVV10, optB88-vdW and RPBE are single points on those structures. optB88-vdW is close kin to rev-vdW-DF2, so their agreement shows little, and RPBE has no dispersion, so it binds large fragments too weakly. A star marks what is adsorbed. Each fragment is alone in its cell on a clean face, where a film that grows is crowded and rough. Energies are electronic, with no zero-point energy unless they say so. The slab is Al72Ru54, with its lowest 72 atoms held, in a cell of 1.61 nm² by 30 Å, with a dipole correction. Its k-mesh is 2×2 shifted for structures and 3×3 for energies, which are extrapolated from a Gaussian smearing of 0.2 eV. Each energy had a search for lower electronic states. rev-vdW-DF2's also tested for a magnet, and the other methods have spin only where it found one. Free molecules and solids were relaxed in rev-vdW-DF2 too, in cells and meshes of their own, and each method has one cutoff for them and the slab. Atoms count as bonded within 1.22 times the sum of their covalent radii plus 0.1 Å, and hollows of different stacking aren't told apart. Wavenumbers are with the slab held still, so by the reduced mass the stretch of a bond to one of its atoms is too low, by up to about half where that atom is much the lighter.", "search": "The learned potential PET-MAD relaxed 112 starts, which were made by docking it at random sites. It then tried 96 changes to the lowest. Another learned potential relaxed 144 more starts. DFT relaxed 4 of the proposed structures.", "known_errors": ["Against 9 binding energies of H, O and small molecules on Ru, Rh and Ir, derived from measurements, the mean absolute error was 0.33 eV (29% of the mean size) in rev-vdW-DF2, 0.49 (43%) in r²SCAN+rVV10, 0.33 (29%) in optB88-vdW and 0.29 (25%) in RPBE. In rev-vdW-DF2, all of them were too strong. RPBE's error is mostly that of NH₃ and two alkanes, which it binds too weakly or not at all. In rev-vdW-DF2, 7 differences between them of over 0.2 eV (0.61 on average) were 25% off, and 100% had the right sign. So rev-vdW-DF2 missed our pass mark (0.2 eV and 25%, with differences under 50% off and 85% right in sign). Trends between faces are barely tested. No measured case had a halogen, a precursor or a large ligand, or was on Mo or a compound.", "In all 26 whole reactions that were checked against tabulated enthalpies (of metal halides, carbonyls and RuO₄), all four methods put the way from the gaseous precursor to the film too far uphill, by a mean 1.6 to 1.9 eV a molecule (47% to 57% of the mean size). Their spread doesn't show this error, and how it's shared among the steps is unknown.", "A random 75 early fragments were searched again, about three times as hard and from another seed. In rev-vdW-DF2 that found a state over 0.1 eV lower (3% of a mean formation energy) in 6 of them, by at most 0.8 eV. The larger ones among them had had about 50 to 65 starts on PET-MAD, where later ones have 112."], "first_starts_that_became_something_else_on_PET-MAD": {"Al(CH3CH(CH2)CH3)(acac)* + CH3CH(CH2)CH3*": 15, "Al(CH3C(O)CC(CH3)O)(CH3CH(CH2)CH3)2* + H*": 2, "Al(CH3C(O)CC(CH3)O)(CH3CH(CH2)CH3)* + CH3CH(CH2)CH3* + H*": 1}, "adsorption_energy_eV": {"reaction": "Al(CH3CH(CH2)CH3)2(acac)(g) → Al(CH3CH(CH2)CH3)2(acac)*", "rev-vdW-DF2": -2.91, "r²SCAN+rVV10": -2.91, "optB88-vdW": -3.13, "RPBE": -0.7, "range": "2.43 eV, 101% of their mean size (0.22 eV without RPBE)", "signs": "agree"}, "formation_energy_eV": {"reaction": "Al(solid) + 13 CH4(g) + 2 H2O(g) → Al(CH3CH(CH2)CH3)2(acac)* + 15.5 H2(g)", "rev-vdW-DF2": 5.63, "r²SCAN+rVV10": 6.85, "optB88-vdW": 5.0, "RPBE": 10.22, "range": "5.22 eV, 75% of their mean size (1.85 eV without RPBE)", "signs": "agree"}, "desorption": {"about": "Whole, by detailed balance with an ideal gas, assuming that every collision sticks with no barrier, on 15 sites a nm². It may react sooner. The adsorbate's atoms vibrate harmonically on a rigid slab, with imaginary modes and those under 50 cm⁻¹ raised to that, which understates the entropy of what is loosely bound.", "°C": [200, 300, 400], "rev-vdW-DF2_zero_point_change_on_adsorbing_eV": -0.05, "free_energy_of_adsorption_at_10_Pa_eV": {"rev-vdW-DF2": [-1.27, -0.92, -0.57], "r²SCAN+rVV10": [-1.27, -0.92, -0.57], "optB88-vdW": [-1.49, -1.14, -0.79]}, "log10_rate_constant_per_s": {"rev-vdW-DF2": [-9.8, -4.4, -0.6], "r²SCAN+rVV10": [-9.8, -4.4, -0.7], "optB88-vdW": [-12.2, -6.4, -2.3], "range": [2.4, 2.0, 1.7]}, "unbound_at_this_structure_or_too_weakly_bound_for_a_rate_in": ["RPBE"]}, "in_rev-vdW-DF2": {"bonded": "C to 1 Al (×2); O to 1 Al (×2)", "bonds_to_the_slab_Å": {"C32–Al(s)": [2.45], "O33–Al(s)": [1.94], "C36–Al(s)": [2.21], "O41–Al(s)": [1.92]}, "own_bonds_Å": {"Al1–C2": 2.0, "C2–C5": 1.53, "C5–C7": 1.53, "C5–C11": 1.53, "Al1–C15": 1.99, "C15–C18": 1.54, "C18–C20": 1.53, "C18–C24": 1.53, "C28–C32": 1.51, "Al1–O33": 1.89, "C32–O33": 1.44, "C32–C34": 1.39, "C34–C36": 1.44, "C36–C37": 1.52, "Al1–O41": 1.86, "C36–O41": 1.48}, "bader_charge_e": -1.9, "bader_charges_e": {"Al1": 2.37, "C2": -0.64, "C5": 0.09, "C7": 0.02, "C11": 0.01, "C15": -0.64, "C18": 0.09, "C20": 0.02, "C24": 0.03, "C28": 0.04, "C32": 0.15, "O33": -1.41, "C34": -0.08, "C36": -0.03, "C37": 0.04, "O41": -1.41}, "work_function_eV": {"clean": 3.39, "with_it": 3.46}, "largest_move_of_a_slab_atom_Å": 0.17, "wavenumbers_cm-1": "39 45 53 73 78 82 85 90 94 121 151 163 172 174 199 206 223 232 235 238 245 249 263 270 275 286 337 350 363 372 383 389 412 414 421 466 524 551 569 601 621 652 664 695 738 794 799 803 838 882 897 930 932 933 938 944 957 982 998 1009 1011 1031 1040 1051 1127 1137 1149 1150 1166 1189 1192 1211 1235 1255 1266 1302 1307 1340 1343 1347 1349 1356 1365 1369 1390 1404 1406 1426 1430 1430 1431 1439 1440 1443 1451 1452 1453 1506 2647 2813 2883 2885 2897 2904 2906 2915 2918 2922 2924 2925 2953 2959 2976 2977 2982 2983 2989 2992 2993 2994 2997 3006 3049", "poses_and_their_eV_above_it_on_the_structures_mesh": [["C to 1 Al (×2); O to 1 Al (×2)", 0.0], ["C to 1 Al (×2); O to 1 Al (×2)", 0.07], ["C to 1 Al; O to 1 Al (×2)", 0.08], ["O to 1 Al (×2); C to 1 Al", 0.08]], "structure_Å": "Al1 0.00 0.00 3.09; C2 -1.51 -1.31 3.13; H3 -2.27 -1.13 2.34; H4 -2.04 -1.07 4.07; C5 -1.17 -2.81 3.16; H6 -0.82 -3.10 2.13; C7 0.01 -3.14 4.08; H8 0.93 -2.63 3.76; H9 -0.22 -2.83 5.11; H10 0.21 -4.22 4.09; C11 -2.38 -3.68 3.48; H12 -2.73 -3.48 4.51; H13 -3.22 -3.46 2.80; H14 -2.15 -4.75 3.40; C15 0.60 0.45 4.93; H16 1.38 -0.28 5.21; H17 1.11 1.43 4.99; C18 -0.49 0.43 6.02; H19 -0.98 -0.57 6.00; C20 -1.58 1.47 5.75; H21 -1.15 2.49 5.79; H22 -2.03 1.35 4.75; H23 -2.39 1.42 6.49; C24 0.09 0.62 7.42; H25 0.58 1.60 7.50; H26 -0.69 0.58 8.20; H27 0.84 -0.15 7.65; C28 3.70 -0.03 3.00; H29 3.42 -0.37 4.00; H30 4.49 0.74 3.10; H31 4.13 -0.89 2.46; C32 2.50 0.52 2.27; O33 1.50 -0.49 2.05; C34 2.07 1.83 2.46; H35 2.83 2.52 2.84; C36 0.81 2.44 2.12; C37 0.38 3.61 2.99; H38 1.19 4.35 3.08; H39 -0.49 4.12 2.53; H40 0.08 3.29 4.00; O41 -0.31 1.48 2.00; Al(s) 3.34 1.14 0.06; Al(s) 1.32 -0.92 0.16; Al(s) 1.26 3.20 0.10; Al(s) -0.78 1.22 0.15"}, "run_times": ["a search for a fragment's poses with the learned potential PET-MAD (167 atoms): 2,037 s on 16 vCPUs (AMD EPYC).", "relaxations with a learned potential, and not DFT (167 atoms): 54 s on one shared H100.", "rev-vdW-DF2 relaxation of a slab, 5 runs (126 to 167 atoms): 84 to 712 s each on 16 vCPUs (AMD EPYC).", "rev-vdW-DF2 single point on a slab, with a search for lower electronic states, 3 runs (126 to 167 atoms): 59 to 556 s each on 16 vCPUs (AMD EPYC).", "r²SCAN+rVV10 single point on a slab, with a search for lower electronic states, 2 runs (126 to 167 atoms): 273 to 447 s each on 16 vCPUs (AMD EPYC).", "optB88-vdW single point on a slab, with a search for lower electronic states, 2 runs (126 to 167 atoms): 87 to 100 s each on 16 vCPUs (AMD EPYC).", "RPBE single point on a slab, with a search for lower electronic states, 2 runs (126 to 167 atoms): 68 to 122 s each on 16 vCPUs (AMD EPYC).", "rev-vdW-DF2 force constants of an adsorbate by finite differences in the DFT code, 7 runs (167 atoms): 1,324 to 1,937 s each on 16 vCPUs (AMD EPYC)."]}